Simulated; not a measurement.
{"formula": "Cs2FeI4", "space_group": "P2_1/m", "property": "orbital make-up of the electronic states", "method": {"name": "r²SCAN+U+rVV10 (U = 2.5 eV on Fe), with Löwdin's projections of the states", "program": "our DFT code", "known_error": "In our tests on eleven compounds of Cr to Ni, VASP's U, which acts on other orbitals than our DFT code's, gave the d states 1 to 9 points more of the valence edge, in one made the lowest empty state another band's, and moved the d states' centre up by up to 0.4 eV and the anion's p down by up to 0.6 in the five where those were compared, while another choice of orbitals often changes a share by 10 to 60% of itself."}, "notes": ["Our DFT code projects the states on free atoms' orbitals, made orthogonal by Löwdin's method, and our own script averages over energy, so counts and shares are approximate.", "A shell's centre is the mean energy of the middle 80% of its filled states, over all its element's atoms, and its marks are the means around their 10% and 90% points. Its count includes its share of the bonds, so a formally empty shell has one too.", "Energies are from the valence-band top, and states are counted down to −12 eV, or −17 for Cs 5p and I 5p. A shell may have gaps between its marks, so its centre is a mean and needn't be a level. Weight in a distant band can pull a mark far out, and the centre too.", "The U lowers the filled states of the shell that it acts on and raises the empty ones, so these figures depend on its size.", "The shares of the highest filled and the lowest empty state are means over any states that are degenerate with them. Those within 0.3 eV can differ, since a flatter band nearby can outweigh that state.", "The rest of the states lies in shells that aren't named, such as most elements' outer s, or in no orbital, as between the atoms. Most metals' empty p shells aren't projected on, so their neighbours' counts and shares take in part of that weight.", "The empty d shell of Cs isn't projected on, so the other atoms' shares take in part of that weight.", "These states are calculated without spin–orbit coupling, which would split Cs 5p and I 5p.", "The remaining notes are on the crystal's structure and ground state.", "In our tests on five chlorides and bromides, the gap in r²SCAN with a U was up to 1.5 eV too narrow.", "r²SCAN+U+rVV10 can choose the wrong magnetic order, or give one to a crystal that really has none."], "caution": "The crystal's structure or ground state is in some doubt; see the notes after the results.", "values": {"filled_shells": {"Cs 5p": {"electrons_per_atom": 6.0, "centre_eV": -7.48, "lower_mark_eV": -7.6, "upper_mark_eV": -7.4}, "Fe 3d": {"electrons_per_atom": 6.3, "centre_eV": -3.75, "lower_mark_eV": -4.9, "upper_mark_eV": -0.5}, "I 5p": {"electrons_per_atom": 5.6, "centre_eV": -1.29, "lower_mark_eV": -2.6, "upper_mark_eV": -0.5}}, "shares_within_0.3_eV_of_the_valence_band_top_percent": {"I 5p": 66, "Fe 3d": 32, "the rest": 2}, "shares_within_0.3_eV_of_the_conduction_band_bottom_percent": {"Fe 3d": 85, "I 5p": 9, "the rest": 6}, "shares_of_the_highest_filled_state_percent": {"Fe 3d": 50, "I 5p": 48, "the rest": 1}, "shares_of_the_lowest_empty_state_percent": {"Fe 3d": 90, "I 5p": 5, "the rest": 5}}, "structure": {"cell": {"a": 7.717, "b": 8.092, "c": 10.861, "beta": 109.92}, "sites": [["Cs", "2e", 0.1751, 0.25, 0.3995], ["Cs", "2e", 0.3074, 0.25, 0.9704], ["Fe", "2e", 0.6785, 0.25, 0.7742], ["I", "2e", 0.8471, 0.25, 0.0357], ["I", "2e", 0.9165, 0.25, 0.648], ["I", "4f", 0.4537, 0.5071, 0.7091]], "relaxed_in": "r²SCAN+U+rVV10 (U = 2.5 eV on Fe)", "starting_structure": "a calculated one from the Alexandria database"}, "ground_state": {"method": "r²SCAN+U+rVV10", "program": "our DFT code", "energy_above_hull_meV_per_atom": 0, "magnetic_order": "antiferromagnetic"}, "notes_on_the_results": {"notes": ["The highest energy at which Cs 5p holds most of the states is −7.32 eV, and the next band begins 2.30 eV above that.", "The remaining notes are on the crystal's structure and ground state.", "The electrons with a U may settle in several states, and this is the lowest that a search found in this cell."]}, "run_times": {"this_property": ["Our DFT code, r²SCAN+U+rVV10 single point with density of states (28 atoms, 3×3×3 k-mesh, 150-point k-mesh for the density of states, spin-polarised): 9.0 min on 16 vCPUs (Intel Xeon)."]}}